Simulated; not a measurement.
{"formula": "Ba3Ag4Au4", "space_group": "Immm", "property": "Mössbauer parameters", "of": {"nucleus": "197Au"}, "method": {"name": "r²SCAN", "program": "dft", "known_error": "Those of linear gold(I) were 11 to 38% too small, and those of square-planar gold(III) up to 1.9 mm/s off, most of all where the measured one is near zero."}, "notes": ["Spin–orbit coupling is left out, which can move the gradients at and beside Au. In our tests it moved some heavy elements' by next to nothing, and Bi's in Bi₂Se₃ by over half.", "The line was fitted to shifts from −1.47 to +2.45 mm/s, so one outside that range may be further off."], "structure": {"cell": {"a": 4.365, "b": 4.648, "c": 29.227}, "sites": [["Ba", "2a", 0, 0, 0], ["Ba", "4j", 0.5, 0, 0.3512], ["Ag", "4i", 0, 0, 0.2523], ["Ag", "4j", 0.5, 0, 0.0984], ["Au", "4i", 0, 0, 0.452], ["Au", "4j", 0.5, 0, 0.192]], "relaxed_in": "r²SCAN", "starting_structure": "a calculated one from the Alexandria database"}, "values": {"sites": {"Au1": {"isomer_shift_mm_per_s": null, "quadrupole_splitting_mm_per_s": 2.63, "Vzz_1e21_V_per_m2": 24.8, "asymmetry": 0.01, "Vzz_axis": "along a"}, "Au2": {"isomer_shift_mm_per_s": null, "quadrupole_splitting_mm_per_s": -2.16, "Vzz_1e21_V_per_m2": -20.0, "asymmetry": 0.34, "Vzz_axis": "along c (towards a neighbouring Ag)"}}}, "ground_state": {"method": "r²SCAN", "program": "dft", "energy_above_hull_meV_per_atom": 35, "magnetic_order": "none"}, "notes_on_the_results": {"notes": ["The parameters are for atoms at rest. Velocities are for the γ ray of 77.3 keV. The splitting has the sign of eQVzz, for the ground level's tabulated quadrupole moment Q of +547 mb (Stone, IAEA, INDC(NDS)-0833, 2021). A site's number counts its element's sites in the structure's order.", "At Au1 the isomer shift comes out as +5.66 mm/s.", "At Au2 the isomer shift comes out as +5.14 mm/s.", "By Löwdin's projections in the DFT code, Au1's d orbitals hold 9.76 electrons, and dxy + dx²−y² − (dxz + dyz)/2 − dz² is −0.01, with z along the axis of Vzz; Au2's d orbitals hold 9.76 electrons, and dxy + dx²−y² − (dxz + dyz)/2 − dz² is 0.00, with z along the axis of Vzz. These counts move charge from anions to cations, so they compare only between sites with like neighbours, and to about 0.03 electron. A positive imbalance makes Vzz more positive, but uneven p orbitals, which aren't counted, often outweigh it.", "The isomer shift is against a source in Pt, from the density at the nucleus by a straight line that is fitted to the measured shifts of 12 sites. It misses those by nearly a fifth of their range, so the shift isn't given as a value."]}, "run_times": {"this_property": ["r²SCAN single point with electric field gradients (11 atoms, 675 k-points): 2.9 min on 4 vCPUs (Intel Xeon).", "r²SCAN single point with electric field gradients on a coarser k-mesh as a check (11 atoms, 288 k-points): 72 s on 4 vCPUs (Intel Xeon).", "r²SCAN single point (11 atoms, 288 k-points): 50 s on 4 vCPUs (AMD EPYC).", "Together these used 20 vCPU-minutes."]}}